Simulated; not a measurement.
{"formula": "MnPd7Sb2", "space_group": "I4/mmm", "property": "relaxed structure and formation energy", "method": {"name": "r²SCAN", "program": "dft", "known_error": "On magnetic metals in our tests, it missed measured formation enthalpies by 0.08 eV per atom and volumes by 2% on average. Its competing phases and elements may have used any of our builds. Put on one zero, their energies agreed within 0.13 meV per atom in nine of ten, but about one magnetic run in fifty ended in another state."}, "notes": ["A learned potential took the relaxation's first steps, and DFT finished it. No distortion of lower symmetry was looked for, except any that an order of spins or orbitals brings, so the crystal may be unstable against one.", "The values with spin–orbit coupling rest on a further run, with no atom moved and the spins started along c. All the others leave it out.", "The hull is built from a list of measured and predicted phases of these elements, in the same method. Most of those were relaxed by a learned potential and then loosely by DFT, which in a few left the potential's cell as it was.", "In our tests the cohesive energies of 22 transition metals missed by 0.4 eV per atom on average, and a compound carries its elements' errors in proportion.", "The states at the Fermi level are averaged over about 0.1 eV.", "A label such as Pd1 counts that element's sites, in the structure's order.", "The formation energy is relative to antiferromagnetic δ-Mn (lower in r²SCAN than its usual form), fcc Pd (ferromagnetic in r²SCAN, unlike the real metal; the moments lower that metal by about 10 meV per Pd atom) and rhombohedral Sb.", "Our list of phases has no other structure of this formula, so none was compared.", "r²SCAN can give a metal moments that are too large, or that the real one lacks, and can choose the wrong order."], "caution": "Some of these results are doubtful; see the notes after them.", "values": {"formation_energy_eV_per_atom": -0.407, "energy_above_hull_meV_per_atom": 52, "cohesive_energy_eV_per_atom": 4.11, "band_gap_eV": 0.0, "states_at_fermi_level_per_eV_per_atom": 0.32, "unenhanced_sommerfeld_coefficient_mJ_per_K2_per_mol_of_atoms": 0.74, "density_g_per_cm3": 9.92, "volume_Å3_per_atom": 17.47, "magnetic_order": "ferromagnetic", "kind_of_order_is_decided_in_this_method": false, "net_moment_μB_per_formula_unit": 4.55, "formation_energy_with_spin_orbit_eV_per_atom": -0.4, "band_gap_with_spin_orbit_eV": 0.0, "states_at_fermi_level_with_spin_orbit_per_eV_per_atom": 0.31, "dimensions_of_bonding": 3, "is_polar": false, "nearest_neighbours_Å": {"Pd–Sb": 2.64, "Mn–Pd": 2.77, "Pd–Pd": 2.77}, "neighbours": {"Mn": "12 Pd (8 at 2.77 and 4 at 2.83 Å) [cuboctahedron]", "Pd1": "8 Pd at 2.77 Å and 4 Mn at 2.83 Å [cuboctahedron]", "Pd2": "4 Sb at 2.70 Å and 4 Pd at 2.83 Å", "Pd3": "2 Sb at 2.64 Å, 2 Mn at 2.77 Å and 6 Pd (2 at 2.77 and 4 at 2.83 Å)", "Sb": "8 Pd (4 at 2.64 and 4 at 2.70 Å) [distorted cube]"}, "lowest_mixture_of_other_formulas": [{"formula": "Pd8Sb3", "space_group": "R-3c", "share_of_atoms": 0.733, "formation_energy_eV_per_atom": -0.45, "structure_is_from": "the Materials Project"}, {"formula": "MnPd2", "space_group": "Pnma", "share_of_atoms": 0.16, "formation_energy_eV_per_atom": -0.454, "structure_is_from": "the Materials Project"}, {"formula": "Mn7Pd9", "space_group": "I4/mmm", "share_of_atoms": 0.107, "formation_energy_eV_per_atom": -0.521, "structure_is_from": "the Materials Project"}], "energy_above_that_mixture_meV_per_atom": 52}, "structure": {"cell": {"a": 4.001, "c": 21.828}, "sites": [["Mn", "2a", 0, 0, 0], ["Pd", "2b", 0, 0, 0.5], ["Pd", "4d", 0, 0.5, 0.25], ["Pd", "8g", 0, 0.5, 0.0878], ["Sb", "4e", 0, 0, 0.3331]], "relaxed_in": "r²SCAN", "before_relaxation": {"source": "a calculated one from the Alexandria database", "space_group": "I4/mmm", "cell": {"a": 4.03, "c": 21.964}, "sites": [["Mn", "2a", 0, 0, 0], ["Pd", "2b", 0, 0, 0.5], ["Pd", "4d", 0, 0.5, 0.25], ["Pd", "8g", 0, 0.5, 0.0876], ["Sb", "4e", 0, 0, 0.3331]]}}, "notes_on_the_results": {"notes": ["The magnetic order is undecided, since the lowest states are too close to rank with confidence."]}, "run_times": {"relaxation_and_ground_state": ["The learned potential PET-OMat, first guess at the structure, which DFT may not use (10 atoms): 7 s on 4 vCPUs (AMD EPYC).", "r²SCAN single point, 4 runs (10 atoms, spin-polarised): from 18 s (256 k-points, light settings) to 58 s (392 k-points, light settings) on 4 vCPUs, summing to 2.0 min.", "r²SCAN single point, 7 runs (spin-polarised): from 14 s (20 atoms, 128 k-points, light settings) to 72 s (40 atoms, 144 k-points) on 16 vCPUs, summing to 4.3 min.", "r²SCAN relaxation (10 atoms, 256 k-points, spin-polarised, 5 steps): 18 s on 16 vCPUs (AMD EPYC).", "r²SCAN single point with band energies (10 atoms, 576 k-points, bands at 119 k-points, spin-polarised): 17 s on 16 vCPUs (AMD EPYC).", "r²SCAN single point with density of states (10 atoms, 147 k-points, 1,176-point k-mesh for the density of states, spin-polarised): 14 s on 16 vCPUs (AMD EPYC).", "r²SCAN+SOC single point with density of states (10 atoms, 147 k-points, 1,176-point k-mesh for the density of states): 24 s on 16 vCPUs (AMD EPYC).", "Together these used 97 vCPU-minutes."]}}